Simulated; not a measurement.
{"formula": "Ta14NbIr", "space_group": "Cmmm", "property": "orbital make-up of the electronic states", "method": {"name": "r²SCAN, with Löwdin's projections of the states", "program": "our DFT code", "known_error": "In our tests on 61 crystals, our DFT code and VASP agreed within 0.05 eV on a centre and 1 point on a share nine times in ten, but another choice of orbitals often changes a share by 10 to 60% of itself, and typically moves a centre by 0.1 eV, or by 0.3 for an early metal's d and 0.7 for a metal's p."}, "notes": ["Our DFT code projects the states on free atoms' orbitals, made orthogonal by Löwdin's method, and our own script averages over energy, so counts and shares are approximate.", "A shell's centre is the mean energy of the middle 80% of its filled states, over all its element's atoms, and its marks are the means around their 10% and 90% points. Its count includes its share of the bonds, so a formally empty shell has one too.", "Energies are from the Fermi level, and states are counted down to −12 eV, or −17 for Ta 5d and Nb 4d. A shell may have gaps between its marks, so its centre is a mean and needn't be a level. Weight in a distant band can pull a mark far out, and the centre too.", "Densities of states are of both spins, and are converged to about 5%, except beside narrow peaks and in dips. Those at the Fermi level are averaged over about 0.1 eV, so beside a steep edge they take in its tail.", "The rest of the states lies in shells that aren't named, such as most elements' outer s, or in no orbital, as between the atoms. Most metals' empty p shells aren't projected on, so their neighbours' counts and shares take in part of that weight.", "These states are calculated without spin–orbit coupling, which would split Ir 5d and Ta 5d."], "structure": {"cell": {"a": 6.558, "b": 9.298, "c": 9.279}, "sites": [["Ta", "2a", 0, 0, 0], ["Ta", "2b", 0.5, 0, 0], ["Ta", "4e", 0.25, 0.25, 0], ["Ta", "4f", 0.25, 0.25, 0.5], ["Ta", "8n", 0, 0.251, 0.2482], ["Ta", "8o", 0.2496, 0, 0.2559], ["Nb", "2c", 0.5, 0, 0.5], ["Ir", "2d", 0, 0, 0.5]], "relaxed_in": "r²SCAN", "starting_structure": "a calculated one from the Alexandria database"}, "values": {"filled_shells": {"Ta 5d": {"electrons_per_atom": 4.0, "centre_eV": -1.84, "lower_mark_eV": -4.1, "upper_mark_eV": -0.4}, "Nb 4d": {"electrons_per_atom": 4.4, "centre_eV": -1.78, "lower_mark_eV": -4.2, "upper_mark_eV": -0.3}, "Ir 5d": {"electrons_per_atom": 7.8, "centre_eV": -3.58, "lower_mark_eV": -4.7, "upper_mark_eV": -1.8}}, "states_at_the_fermi_level_per_eV_per_atom": 0.98, "mean_states_per_eV_per_atom_in_ranges_from_the_fermi_level": {"−1.5 to 0 eV": 1.34, "−0.3 to 0 eV": 1.21, "0 to 0.3 eV": 0.87, "0 to 1.5 eV": 0.62}, "shares_at_the_fermi_level_percent": {"Ta 5d": 77, "Nb 4d": 6, "Ir 5d": 2, "the rest": 15}, "states_at_the_fermi_level_per_eV_per_atom_of_its_element": {"Ta 5d": 0.86, "Nb 4d": 0.93, "Ir 5d": 0.28}}, "ground_state": {"method": "r²SCAN", "program": "our DFT code", "energy_above_hull_meV_per_atom": 16, "magnetic_order": "none"}, "notes_on_the_results": {"notes": ["Within 1.5 eV of the Fermi level the density of states, per eV and atom and averaged over about 0.1 eV, is highest (1.57) at the lower end of that range. Within 1.5 eV of the Fermi level it is lowest (0.36) at +0.75 eV."]}, "run_times": {"this_property": ["Our DFT code, r²SCAN single point with density of states (16 atoms, 196 k-points, 1,008-point k-mesh for the density of states): 43 s on 16 vCPUs (AMD EPYC)."]}}